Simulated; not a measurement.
{"formula": "NaAg(CO3)2", "space_group": "R-3", "property": "band gap", "method": {"name": "HSE06, without phonons or spin–orbit coupling", "program": "dft", "known_error": "We have no test on such magnets, and in our tests on 44 magnetic insulators of 3d metals HSE06 missed the measured gap by 0.7 eV on average."}, "notes": ["Coordinates of k are in the reciprocal axes of the conventional cell.", "The remaining notes are on the crystal's structure and ground state.", "r²SCAN can choose the wrong magnetic order, or give one to a crystal that really has none."], "caution": "The crystal's structure or ground state is in some doubt; see the notes after the results.", "values": {"band_gap_eV": 1.34, "gap_type": "direct", "valence_top_at": "zone-boundary point k = (0, 0.5, 1)", "conduction_bottom_at": "zone-boundary point k = (0, 0.5, 1)", "least_direct_gap_eV": 1.34, "sizes_of_the_largest_moments_within_atomic_spheres_μB": {"Ag": 0.78, "O": 0.14}}, "structure": {"cell": {"a": 4.87, "c": 16.443}, "sites": [["Na", "3a", 0, 0, 0], ["Ag", "3b", 0, 0, 0.5], ["C", "6c", 0, 0, 0.2417], ["O", "18f", 0.0027, 0.2644, 0.243]], "relaxed_in": "r²SCAN", "starting_structure": "a calculated one from the Alexandria database"}, "ground_state": {"method": "r²SCAN", "program": "dft", "energy_above_hull_meV_per_atom": 29, "band_gap_eV": 0.59, "magnetic_order": "ferromagnetic", "kind_of_order_is_decided_in_this_method": false}, "notes_on_the_results": {"notes": ["Both edges belong to the minority spin.", "The remaining notes are on the crystal's structure and ground state.", "The magnetic order is undecided, since the lowest states are too close to rank with confidence."]}, "run_times": {"this_property": ["HSE06 single point with band energies (10 atoms, 81 k-points, bands at 4 k-points, spin-polarised): 27 s on 16 vCPUs (Intel Xeon)."]}}